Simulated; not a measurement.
{"formula": "LaCr6S8", "space_group": "R-3", "property": "band gap", "method": {"name": "HSE06, without phonons or spin–orbit coupling", "program": "dft", "known_error": "In our tests on 44 magnetic insulators of 3d metals, HSE06 missed the measured gap, mostly an edge of absorption, by 0.7 eV on average, and was usually too wide."}, "notes": ["Whether the gap is direct is judged in the zone of the magnetic cell, which is twice as large as the crystal's primitive cell and folds its bands.", "HSE06 can open a false gap in a magnetic chalcogenide, pnictide or intermetallic compound of V, Cr, Fe, Co or Ni that is really a metal, or make a real gap far too wide: in one of our tests three times the measured one.", "The remaining notes are on the crystal's structure and ground state.", "r²SCAN can give a metal moments that are too large, or that the real one lacks, and can choose the wrong order.", "r²SCAN's large moments on Cr made several metals' volumes over 5% too large in our tests.", "r²SCAN puts the magnetic metals Cr, Fe and Co too low in energy beside many of their compounds, so this crystal's energy above the hull may be too high."], "caution": "The crystal's structure or ground state is in some doubt; see the notes after the results.", "structure": {"cell": {"a": 9.191, "c": 11.4}, "sites": [["La", "3a", 0, 0, 0], ["Cr", "18f", 0.0218, 0.194, 0.3937], ["S", "6c", 0, 0, 0.2516], ["S", "18f", 0.0151, 0.3902, 0.2504]], "relaxed_in": "r²SCAN", "starting_structure": "a guess, made by putting other elements into another crystal's structure, and relaxing or resizing it with learned potentials"}, "values": {"band_gap_eV": 0.21, "gap_type": "direct", "least_direct_gap_eV": 0.21}, "ground_state": {"method": "r²SCAN", "program": "dft", "energy_above_hull_meV_per_atom": 37, "band_gap_eV": 0.0, "magnetic_order": "antiferromagnetic"}, "notes_on_the_results": {"notes": ["The remaining notes are on the crystal's structure and ground state.", "A non-collinear magnetic order, of which none was calculated, is likely to be lower.", "In its magnetic order, a distortion strains the crystal by up to 1.2% and shifts atoms by up to 0.08 Å, which is averaged out in the structure that is given.", "The ground state's bands, in r²SCAN, touch or overlap only slightly, and that functional can close a real gap."]}, "run_times": {"this_property": ["HSE06 single point with band energies, 4 runs (30 atoms, 3×3×3 k-mesh, spin-polarised): from 87 s (bands at 7 k-points) to 1.9 min (bands at 11 k-points) on 32 vCPUs (AMD EPYC), summing to 6.4 min.", "PBEsol+U single point, 2 runs (30 atoms, 8 k-points, spin-polarised): 15 to 16 s each on 4 vCPUs (AMD EPYC).", "PBEsol+U search for the lowest filling of the orbitals (30 atoms, 8 k-points, spin-polarised, light settings): 5.5 min on 4 vCPUs (AMD EPYC).", "Together these used 3.8 vCPU-hours."]}}